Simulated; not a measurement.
{"formula": "HoRh", "space_group": "Pm-3m", "property": "relaxed structure and ground state", "method": {"name": "PBE+D3", "program": "our DFT code", "in_general": "The crystal is relaxed with density functional theory in our DFT code, a plane-wave PAW code, using PBE+D3, with spin. That is PBE, a GGA functional, with the D3(BJ) correction for dispersion forces. DFT starts from a learned potential's guess (PET-MAD or PET-OMat) where that lies near the starting structure, and from the starting structure too where the guess goes far. A few collinear magnetic orders are tried wherever a moment survives, and the relaxation keeps the starting symmetry unless such an order lowers it. All this is at 0 K, for perfectly ordered crystals, without zero-point energy, spin–orbit coupling or a Hubbard U.", "caveats": ["Holding 4f in the core can leave false steps in formation energy against La and Lu, which keep it in the valence. We haven't measured them in PBE+D3. A frozen 4f shell overstates the lanthanides' contraction. In our r²SCAN tests against measured cells, insulators' volumes were typically 2% too large with Pr or Nd and 1 to 2% too small with Dy to Tm, against 0.5% too large with Y, La or Lu.", "Our PAW files hold the 4f electrons of Ho in the core, as those of a trivalent ion, so its 4f moments and levels are left out unless a method treats that shell by name."]}, "notes": ["Ho is calculated as trivalent, with its 4f electrons held in the core, so their moment and levels are left out. Its PAW file is pslibrary's, regenerated by Quantum ESPRESSO 7.5's atomic code with an added f projector that was set by agreement with VASP.", "Holding 4f in the core can leave false steps in formation energy against La and Lu, which keep it in the valence. We haven't measured them in PBE+D3. A frozen 4f shell overstates the lanthanides' contraction. In our r²SCAN tests against measured cells, insulators' volumes were typically 2% too large with Pr or Nd and 1 to 2% too small with Dy to Tm, against 0.5% too large with Y, La or Lu."], "values": {"volume_Å3_per_atom": 19.09, "density_g_per_cm3": 11.65, "formation_energy_eV_per_atom": -0.892, "band_gap_eV": 0.0, "magnetic_order_without_4f_moments": "none"}, "structure": {"cell": {"a": 3.367}, "sites": [["Ho", "1a", 0, 0, 0], ["Rh", "1b", 0.5, 0.5, 0.5]], "relaxed_in": "PBE+D3", "starting_structure": "a measured one from the Crystallography Open Database", "before_relaxation": {"space_group": "Pm-3m", "cell": {"a": 3.377}, "sites": [["Ho", "1a", 0, 0, 0], ["Rh", "1b", 0.5, 0.5, 0.5]]}}, "measured": ["Measured at an unlisted temperature: a = 3.377 Å (Chamard-Bois et al., Solid State Communications 10, 685, 1972; COD 1523385). The relaxed volume is 0.9% smaller."], "notes_on_the_results": {"notes": ["Relaxed HoRh: space group Pm-3m, 2 atoms in the primitive cell, 19.09 Å³ per atom, 11.65 g/cm³", "Neighbours: Ho has 8 Rh at 2.92 Å and 6 Ho at 3.37 Å. Rh has 8 Ho at 2.92 Å and 6 Rh at 3.37 Å.", "Formation energy: −0.892 eV per atom, from hcp Ho (space group P6_3/mmc) and fcc Rh (space group Fm-3m).", "Magnetism: no moments. No lower state came from starting with parallel spins. Ho's 4f moment is left out, since its 4f electrons are held in the core.", "Band gap (PBE+D3): none, so it is a metal. The density of states at the Fermi level, averaged over about 0.1 eV, is 0.45 per eV per atom."]}, "run_times": {"this_calculation": ["Our DFT code, PBE+D3 single point, 4 runs (2 atoms): from 1 s (1,372 k-points, light settings) to 2 s (1,372 k-points, spin-polarised, light settings) on 4 vCPUs, summing to 7 s.", "Our DFT code, PBE+D3 relaxation, 2 runs (2 atoms): 5 s (2,916 k-points, 5 steps) and 8 s (5,488 k-points, 4 steps) on 4 vCPUs (AMD EPYC).", "Our DFT code, PBE+D3 single point with band energies (2 atoms, 1,024 k-points, bands at 190 k-points): 3 s on 4 vCPUs (Intel Xeon).", "s-dftd3, D3 dispersion energies at several volumes (2 atoms): 1 s on 4 vCPUs (AMD EPYC).", "Together these used 96 vCPU-seconds."]}}